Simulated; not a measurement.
{"material": "amorphous As₁₇Ge₁₆Se₆₇", "nominal_atomic_percent": {"As": 17.0, "Ge": 16.0, "Se": 67.0}, "how_its_cells_were_made": "A learned potential (a NEP) cooled 6 melts of about 100 atoms (starting temperature 1200 K) at 0.7 K/ps, under 0.3 GPa, and another, PET-MAD, annealed them. VASP, in r²SCAN+rVV10 without spin, then relaxed each glass's atoms and volume at 0 K. The melts were cooled under a load, which was chosen to bring six trial glasses near their measured densities. So fast a quench leaves more disorder than a real glass has, and the composition may really crystallise or unmix.", "cell": "Number 2 of 6. One cell's values scatter about the glass's.", "atoms_in_the_cell": {"As": 18, "Ge": 16, "Se": 69}, "structure": {"method": "A learned potential's quench, last relaxed in r²SCAN+rVV10 by our DFT code.", "cubic_cell_side_angstrom": 14.557, "positions_angstrom": {"As": [[11.06, 9.06, 1.42], [10.79, 1.52, 14.42], [11.52, 2.36, 5.72], [2.11, 0.03, 8.66], [13.18, 5.28, 7.69], [0.6, 6.71, 1.07], [10.44, 0.07, 10.86], [2.47, 12.14, 9.16], [2.15, 6.53, 7.23], [4.39, 0.26, 0.93], [5.62, 13.88, 10.73], [9.22, 8.06, 4.42], [9.07, 8.44, 0.06], [5.11, 0.26, 7.19], [13.01, 10.66, 8.69], [9.32, 2.81, 2.93], [2.39, 10.81, 4.6], [2.68, 2.47, 2.72]], "Ge": [[14.01, 12.5, 11.14], [2.34, 7.14, 10.6], [3.74, 6.93, 14.03], [9.12, 6.33, 10.43], [6.74, 10.66, 0.34], [13.41, 1.42, 11.93], [10.17, 8.66, 7.9], [13.52, 12.27, 4.4], [13.86, 11.11, 1.12], [5.23, 4.02, 5.89], [6.91, 5.4, 12.27], [3.04, 10.43, 0.83], [7.5, 11.23, 3.84], [0.79, 3.94, 10.42], [7.76, 5.94, 7.32], [2.61, 5.46, 4.02]], "Se": [[4.45, 0.95, 3.26], [14.52, 7.25, 10.52], [6.91, 12.44, 1.87], [10.84, 7.91, 10.07], [1.82, 12.62, 11.44], [7.34, 13.12, 5.32], [7.11, 8.66, 1.53], [13.39, 0.87, 6.05], [8.83, 0.89, 9.23], [9.24, 4.72, 8.7], [6.89, 7.15, 10.65], [8.42, 10.44, 13.28], [3.7, 8.37, 12.13], [9.31, 5.27, 12.52], [6.35, 4.87, 3.96], [11.9, 11.13, 14.44], [6.47, 2.0, 6.35], [0.91, 12.33, 5.72], [5.97, 1.95, 0.2], [12.86, 4.33, 5.49], [9.16, 14.17, 4.27], [12.07, 13.46, 5.87], [10.23, 6.89, 2.61], [12.08, 1.64, 9.97], [12.97, 5.87, 0.52], [7.83, 8.34, 7.67], [0.22, 3.53, 8.16], [0.43, 5.34, 3.08], [7.41, 13.59, 9.12], [5.46, 10.11, 6.55], [4.24, 1.0, 9.49], [9.3, 1.36, 12.56], [13.51, 13.04, 8.88], [2.88, 3.66, 5.63], [14.39, 9.43, 2.76], [12.31, 7.95, 14.18], [4.62, 2.66, 12.91], [8.44, 5.02, 5.27], [12.85, 10.0, 4.46], [3.17, 7.44, 5.21], [11.07, 7.56, 6.01], [13.11, 13.83, 12.91], [9.65, 3.51, 0.68], [8.38, 0.68, 2.28], [2.84, 0.56, 6.42], [10.68, 10.98, 8.01], [5.86, 5.82, 14.34], [5.49, 5.44, 7.76], [2.82, 8.4, 8.64], [6.26, 3.25, 11.37], [4.67, 11.11, 13.78], [4.04, 4.59, 2.34], [5.99, 9.45, 4.36], [13.78, 5.28, 11.58], [12.89, 10.44, 11.13], [1.14, 1.89, 11.55], [3.98, 11.89, 6.1], [2.39, 1.57, 0.49], [1.02, 10.54, 14.14], [14.45, 7.08, 6.62], [9.74, 10.47, 3.94], [13.9, 13.22, 2.28], [11.58, 2.08, 3.34], [4.78, 11.85, 9.73], [3.6, 8.21, 1.53], [12.67, 2.89, 13.61], [2.99, 4.86, 10.48], [3.13, 11.99, 2.61], [1.9, 5.44, 14.0]]}}, "density": {"method": "The volume that VASP's r²SCAN+rVV10 gave after the learned potential's quench.", "known_error": "It was about 4% under the measured density in 32 chalcogenide glasses and films.", "g_per_cm3": 4.28}, "thermal_conductivity": {"method": "Calculated by the harmonic theory of Allen and Feldman, in r²SCAN+rVV10 without spin, by our plane-wave PAW DFT code. That relaxed the cell's atoms again at its volume, to 0.003 eV/Å, and found its force constants by perturbation theory, at 300 eV and Γ. They were interpolated to 4×4×4 wavevectors, with the long-ranged forces of the Born charges. A mode's diffusivity sums its couplings to the others by the heat flux, and we gave that sum's delta function a Gaussian's standard deviation of 0.38 meV, which is four spacings of the lower half of the modes. The modes have Bose–Einstein statistics, and the structure is frozen at every temperature. Anharmonicity, the long free paths of sound waves, any electrons' heat and a film's interfaces are left out.", "known_error": "It usually reads low, and it failed its check on changes. For about 35 chalcogenide glasses and films at room temperature, it gave a median of about 0.75 of the measured value, and 0.6 to 1.15 for eight in ten. Most bulk selenides read about 0.7, as did Ge₂Sb₂Te₅, the best-measured film, while one laboratory's films and two Te-rich glasses mostly read high. It followed the changes among bulk Ge–Ga–Se glasses, but among like tellurides it did worse than assuming none. Other temperatures are unchecked, and many such glasses soften or crystallise below 600 K.", "at_300_k_w_per_m_k": 0.147, "along_x_y_and_z_at_300_k_w_per_m_k": [0.163, 0.122, 0.156], "by_temperature_w_per_m_k": {"100 K": 0.131, "150 K": 0.14, "200 K": 0.144, "250 K": 0.146, "300 K": 0.147, "400 K": 0.148, "500 K": 0.148, "600 K": 0.149}}, "dielectric_response": {"method": "Perturbation theory in r²SCAN+rVV10 by our DFT code, on one shifted k-point, with the ions' part from the harmonic modes at Γ. One soft mode can dominate that part in a cell.", "known_error": "These weren't checked against measurements, and defect levels in a quenched cell's gap can inflate them. In 99 chalcogenide cells the electronic constant was a median 6% above that of a method in VASP, and the static one 9%.", "electronic_dielectric_constant": 7.14, "static_dielectric_constant": 10.9, "mean_born_charges_e": {"As": 1.7, "Ge": 2.42, "Se": -1.0}}, "run_times": ["r²SCAN+rVV10 relaxation, perturbation theory with a field and Allen–Feldman sums in our DFT code (103 atoms): 1,147 s on 16 vCPUs (AMD EPYC)."]}